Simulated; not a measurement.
{"formula": "La5AlSi2", "space_group": "I4/mcm", "property": "electron–phonon coupling and superconductivity", "method": {"name": "An attempt at harmonic phonons and their coupling to the electrons by linear response in r²SCAN, without spin–orbit coupling", "program": "dft", "known_error": "In our tests, several metals that have been made had an imaginary phonon in PBEsol, and of the 48 that didn't, three had one in r²SCAN."}, "notes": ["The run wasn't on the structure given, but on the one to which it relaxes again in r²SCAN without moments."], "caution": "The crystal's structure or ground state is in some doubt; see the notes after the results.", "values": {"electron_phonon_coupling_lambda": null, "superconducting_temperature_K": null}, "structure": {"cell": {"a": 8.096, "c": 14.396}, "sites": [["La", "4c", 0, 0, 0], ["La", "16l", 0.1799, 0.6799, 0.1435], ["Al", "4a", 0, 0, 0.25], ["Si", "8h", 0.3893, 0.8893, 0]], "relaxed_in": "r²SCAN", "starting_structure": "a calculated one from the Alexandria database"}, "ground_state": {"method": "r²SCAN", "program": "dft", "energy_above_hull_meV_per_atom": 8, "magnetic_order": "ferromagnetic"}, "notes_on_the_results": {"notes": ["No value is given. The ground state has moments, which a run in PBEsol didn't keep, and this calculation is of the crystal without them.", "In r²SCAN it has an imaginary harmonic phonon, of 6.5i meV at Γ. The crystal may distort, or be held by its atoms' own motion, or the functional may be wrong. In that phonon, La has 100% of the atoms' mean square displacement. That displacement is 93% along c. Of the mean square motion between La and its nearest neighbours (Si, La and Al), 3% is along the bonds and the rest across them.", "The remaining notes are on the crystal's structure and ground state.", "DFT often gives a metal weak moments that the real one lacks, so this one's may not be real."]}, "run_times": {"this_property": ["r²SCAN single point, 2 runs (16 atoms): 17 s (3×3×3 k-mesh) and 51 s (200 k-points) on 4 vCPUs (Intel Xeon).", "r²SCAN relaxation (16 atoms, 5×5×5 k-mesh, 4 steps): 23 s on 16 vCPUs (Intel Xeon).", "r²SCAN DFPT electron–phonon coupling with its ground state, Boltzmann resistivity and Eliashberg equations, stopped early after an imaginary phonon (16 atoms, 108 k-points, 4-point q-mesh): 7.7 min on 60 vCPUs (Intel Xeon).", "Together these used 7.8 vCPU-hours."]}}